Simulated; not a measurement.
{"formula": "Ir2MnAl", "space_group": "P4/mmm", "property": "magnetic ground state among collinear orders", "method": {"name": "r²SCAN", "program": "dft", "known_error": "On metals of V to Ni other than oxides and halides in our tests, it told rightly whether a magnet has a net moment or is an antiferromagnet in 82 of 96, made strong magnets' net moments 14% too large on average, and gave moments to 13 of 22 that have no magnetic order. Its competing phases and elements may have used any of our builds. Put on one zero, their energies agreed within 0.13 meV per atom in nine of ten, but about one magnetic run in fifty ended in another state."}, "notes": ["The moments are spins alone, and a site's is that within a sphere whose radius is about 0.4 of its atom's shortest bond.", "The values with spin–orbit coupling rest on a further run, with no atom moved and the spins started along c. All the others leave it out.", "Plain r²SCAN's moments in the antiferromagnetic metals that we tested were about right where the measured ones are large, but 1 to 2 μB too high where those are about 2 μB or less. Plain r²SCAN also gives moments, small or large, to many metals that have no magnetic order."], "caution": "Some of these results are doubtful; see the notes after them.", "structure": {"cell": {"a": 4.274, "c": 2.987}, "sites": [["Ir", "2e", 0, 0.5, 0.5], ["Mn", "1a", 0, 0, 0], ["Al", "1c", 0.5, 0.5, 0]], "relaxed_in": "r²SCAN", "starting_structure": "a calculated one from the Open Quantum Materials Database"}, "values": {"magnetic_order": "antiferromagnetic", "kind_of_order_is_decided_in_this_method": false, "net_moment_μB_per_formula_unit": 0.0, "site_moments_μB": {"Ir": [0.23, -0.23, 0.0], "Mn": [3.64, -3.64]}, "with_spin_orbit": {"sizes_of_spin_moments_μB": {"Ir": {"from": 0.0, "to": 0.22}, "Mn": 3.62}}, "without_it_on_the_same_k_points": {"sizes_of_spin_moments_μB": {"Ir": {"from": 0.0, "to": 0.23}, "Mn": 3.63}}, "list_of_orders": [{"order": "parallel spins", "energy_meV_per_magnetic_atom": 0}, {"order": "spins opposed in none of the Mn–Mn pairs at 3.02 Å and 1/4 at 4.25 Å", "energy_meV_per_magnetic_atom": 3.7}, {"order": "the ground state's order (spins opposed in half of the Mn–Mn pairs at 3.02 Å and none at 4.25 Å)", "energy_meV_per_magnetic_atom": 5.7}, {"order": "spins opposed in none of the Mn–Mn pairs at 3.02 Å and half at 4.25 Å", "energy_meV_per_magnetic_atom": 19.5}, {"order": "spins opposed in all of the Mn–Mn pairs at 3.02 Å and half at 4.25 Å", "energy_meV_per_magnetic_atom": 64}]}, "ground_state": {"method": "r²SCAN", "program": "dft", "energy_above_hull_meV_per_atom": 21}, "notes_on_the_results": {"notes": ["By their coarse meshes of k-points, the list's energies can be several meV off.", "The magnetic order is undecided, since the lowest states are too close to rank with confidence. One of them has a net moment of 4.0 μB per formula unit, and the values are for another. Spins are opposed in half of the Mn–Mn pairs at 2.99 Å and in none at 4.27 Å. The spins form (001) layers 3.0 Å apart, two up and two down.", "This is the lowest state found from ten collinear starts. The list's distances and energies, per Mn, are from rougher runs with fewer k-points, on the structure relaxed from parallel spins. With the two compared states relaxed and with the full k-points, this state lies 3.5 meV per Mn below parallel spins. The list leaves out further states, from +41 up."]}}